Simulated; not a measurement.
{"formula": "Rb2Ag2ZrSe4", "space_group": "C222", "property": "relaxed structure and formation energy", "method": {"name": "r²SCAN+rVV10", "program": "dft"}, "notes": ["A learned potential took the relaxation's first steps, and DFT finished it. No distortion of lower symmetry was looked for, except any that an order of spins or orbitals brings, so the crystal may be unstable against one.", "The hull is built from a list of measured and predicted phases of these elements, in the same method. Most of those were relaxed by a learned potential and then loosely by DFT, which in a few left the potential's cell as it was.", "In our tests the cohesive energies of 22 transition metals missed by 0.4 eV per atom on average, and a compound carries its elements' errors in proportion.", "A label such as Ag1 counts that element's sites, in the structure's order.", "The formation energy is relative to bcc Rb, fcc Ag, ω-Zr (lower in r²SCAN+rVV10 than its usual form) and trigonal Se.", "Our list of phases has no other structure of this formula, so none was compared.", "r²SCAN+rVV10 puts Cu's and Ag's filled d levels too high, so such a compound's gap is typically 0.6 to 1.1 eV too narrow, and can close."], "structure": {"cell": {"a": 6.198, "b": 13.834, "c": 6.181}, "sites": [["Rb", "4k", 0.25, 0.25, 0.2655], ["Ag", "2a", 0, 0, 0], ["Ag", "2c", 0.5, 0, 0.5], ["Zr", "2b", 0, 0.5, 0], ["Se", "8l", 0.2344, 0.3899, 0.7665]], "relaxed_in": "r²SCAN+rVV10", "before_relaxation": {"source": "a calculated one, made by putting other elements into a structure from the Materials Project or the Crystallography Open Database and relaxing it with the learned potential PET-OMat", "space_group": "C222", "cell": {"a": 6.289, "b": 14.395, "c": 6.277}, "sites": [["Rb", "4k", 0.25, 0.25, 0.2581], ["Ag", "2a", 0, 0, 0], ["Ag", "2c", 0.5, 0, 0.5], ["Zr", "2b", 0, 0.5, 0], ["Se", "8l", 0.2304, 0.3928, 0.7697]]}}, "values": {"formation_energy_eV_per_atom": -1.123, "energy_above_hull_meV_per_atom": 0, "cohesive_energy_eV_per_atom": 3.88, "band_gap_eV": 2.08, "gap_is_direct": false, "least_direct_gap_eV": 2.33, "density_g_per_cm3": 4.97, "volume_Å3_per_atom": 29.44, "magnetic_order": "none", "dimensions_of_bonding": 3, "is_polar": false, "nearest_neighbours_Å": {"Zr–Se": 2.55, "Ag–Se": 2.67, "Rb–Se": 3.58}, "neighbours": {"Rb": "8 Se at 3.58 to 3.74 Å [RbSe₈ cube]", "Ag1": "4 Se at 2.67 Å and 2 Zr at 3.10 Å [AgSe₄ tetrahedron, angles 104 to 114°]", "Ag2": "4 Se at 2.67 Å and 2 Zr at 3.09 Å [AgSe₄ tetrahedron, angles 104 to 114°]", "Zr": "4 Se at 2.55 Å and 4 Ag (2 at 3.09 and 2 at 3.10 Å) [ZrSe₄ tetrahedron]", "Se": "1 Zr at 2.55 Å, 2 Ag at 2.67 Å and 4 Rb at 3.58 to 3.74 Å"}, "lowest_mixture_of_other_formulas": [{"formula": "RbAg3Se2", "space_group": "C2/m", "share_of_atoms": 0.333, "formation_energy_eV_per_atom": -0.509, "structure_is_from": "the Materials Project"}, {"formula": "Rb2ZrSe3", "space_group": "Cmcm", "share_of_atoms": 0.333, "formation_energy_eV_per_atom": -1.586, "structure_is_by_analogy": true}, {"formula": "RbAgZrSe3", "space_group": "P2_1/m", "share_of_atoms": 0.333, "formation_energy_eV_per_atom": -1.273, "structure_is_from": "Alexandria"}], "energy_above_that_mixture_meV_per_atom": 0}, "notes_on_the_results": {"notes": ["Through its 4 Se, each Ag shares edges with 2 Zr, and corners with 4 Ag (Ag–Se–Ag 110°). Through its 4 Se, Zr shares edges with 4 Ag. That count leaves out Rb.", "The relaxed crystal is itself among the listed phases, one from OQMD.", "No moments survive from a start with parallel spins.", "The band gap is indirect, from the zone-boundary point k = (0, 0, 0.5) to Γ. The least direct gap lies at the zone-boundary point k = (0, 0, 0.5). Here k is in the reciprocal axes of the conventional cell."], "on_the_method": {"known_error": "On compounds with a large volume per atom in our tests, it missed measured formation enthalpies by 0.06 eV per atom and volumes by 1.7% on average. Its competing phases and elements may have used any of our builds. Put on one zero, their energies agreed within 0.13 meV per atom in nine of ten, but about one magnetic run in fifty ended in another state."}}, "run_times": {"relaxation_and_ground_state": ["The learned potential PET-MAD, first guess at the structure, which DFT may not use (9 atoms): 12 s on 4 vCPUs (Intel Xeon).", "r²SCAN+rVV10 single point, 2 runs (9 atoms): 18 s (36 k-points, spin-polarised) and 47 s (144 k-points) on 4 vCPUs.", "r²SCAN+rVV10 relaxation (9 atoms, 36 k-points, 5 steps): 19 s on 4 vCPUs (AMD EPYC).", "r²SCAN+rVV10 single point with band energies (9 atoms, 36 k-points, bands at 63 k-points): 11 s on 16 vCPUs (AMD EPYC).", "r²SCAN+rVV10 single point with band energies, 2 runs (9 atoms, 36 k-points): 17 s (bands at 16 k-points) and 29 s (bands at 7 k-points) on 4 vCPUs.", "Together these used 12 vCPU-minutes."]}}